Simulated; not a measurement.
{"title": "Dissociative adsorption, on bare Ir(111): CoCp₂ dissociates at its bond to Cp", "sort": "dissociative adsorption", "process": "Steps of this sort occur in chemical vapour and atomic layer deposition. These molecules and this surface are one of many combinations that were calculated for comparison, and need not be a working process.", "equation": "CoCp₂ → Co(C₅H₅)* + C₅H₅*", "notation": "A star marks what is bound to the surface. Cp is cyclopentadienyl.", "surface": "bare Ir(111)", "molecules": ["CoCp₂, bis(cyclopentadienyl)cobalt"], "series": [{"series": "on several surfaces: CoCp₂ dissociates at its bond to Cp", "what_changes": "the surface", "here": "bare Ir(111)"}, {"series": "on bare Ir(111): M(C₅H₅)₂ dissociates at its bond to Cp", "what_changes": "the central atom M", "here": "Co"}], "method": {"slab": "The slab was cut from the bulk crystal, with 4 atomic layers. The lowest 2 are held at the bulk's places. The cell has r²SCAN+rVV10's own lattice constants. For this record DFT relaxed all but the 32 held atoms of the slab's 64 (Ir₆₄), in a periodic cell of 10.84 by 10.84 Å at 120° (1.02 nm²) that is 25 Å high.", "dft": "Plane-wave PAW DFT in our DFT code, with a cutoff of 570 eV (around which the plane waves fade out), a 3×3 mesh of k-points shifted from Γ by 0.5 and 0.5 of a step, Gaussian smearing of 0.2 eV and a dipole correction. Each gas is one molecule in a box, at the same cutoff. Structures were converged on r²SCAN+rVV10's own forces, to 0.03 eV/Å unless a doubt says otherwise, by our optimiser, in which a learned potential only chooses the next point. Each energy is then a single point with a search for lower electronic states, magnetic ones included. The values in rev-vdW-DF2 and RPBE are such single points on r²SCAN+rVV10's structures, and not those methods' own minima or saddles. RPBE has no dispersion term, so can put a state that dispersion binds, as it does a large adsorbed molecule, far too high.", "search": "Paths were searched with the potential PET-MAD (PET-MAD-S 1.6, learned from r²SCAN without spin), with D3(BJ) added. From 4 choices of reacting atoms it relaxed 296 poses with the bonds half made, tried to climb from 22 of them to saddles, and drove the bonds from 78 other starts, and found 7 paths, repeats included. The choices were of these sorts: over one Ir atom; with the molecule's Co brought to an Ir atom bonded to nine Ir, and its C to an Ir atom bonded to nine Ir. A second learned potential made 71 further searches for saddles and relaxed 200 poses of the adsorbed gas. 2 of the lowest paths were then tried in DFT. The record gives one that runs downhill from the gas if there is one, and otherwise the lowest, preferring those without side reactions. Each saddle has a negative curvature in DFT, and was followed down on both sides. A lower path, or another reaction altogether, may exist. Any barrier between the gas and the path's start wasn't searched for in DFT.", "zero_point_terms": "They are harmonic, from the vibrations of 12 atoms at and around the reacting bonds, with all the others held. Each is for r²SCAN+rVV10's own states, and needn't suit a method whose value is between others. None is given for a value whose free molecule isn't wholly among those atoms. ", "warnings": "The optimiser's points go through the program's interface for dynamics, which can warn of a trajectory's energy whenever the search jumps to an unrelated structure. A real change of electronic state at a given structure shows against its single point, and is then listed as a doubt."}, "known_errors": ["This sort of step missed our check against measurements. Against 10 barriers from the gas to the dissociation of H₂, CH₄ and NH₃ on elemental metals, derived from experiments, r²SCAN+rVV10 was off by 0.34 eV on average (55% of their mean size), and too low in 9. Of 24 differences over 0.3 eV between those cases, r²SCAN+rVV10 had the right sign in 24, and was off by 0.26 eV (35%) on average. Most of the references are for a rigid face, where ours relaxes. That of H₂ on Ru is on the way in from the gas, where ours is a later saddle. No precursor was checked.", "In 97 random steps of this kind, searched with one potential, a second search with twice the tries found a path more than 0.1 eV lower, or one with no barrier, in 16, where barriers averaged 0.9 eV. Three slower ones hadn't ended, and neither search can find a mechanism that wasn't among its routes.", "On our structures, mostly of non-metals, VASP's single points repeated 133 of r²SCAN+rVV10's barriers to 0.008 eV on average (1% of their mean size), and 159 reaction energies to 0.012 eV (1%). A finer k-mesh moved such values by under 0.01 eV on average (under 1%), and by 0.17 eV at most.", "Energies are electronic ones, extrapolated to no smearing, with no zero-point, thermal or entropy terms and no spin–orbit coupling. They hold for this slab and coverage, and the slab's size wasn't varied for this case."], "doubts": ["Some of these results are doubtful; see the notes after them."], "reacting_bonds": {"site_and_mechanism": "over one Ir atom (as the search began, since a pair that it drew together doesn't meet on the path)", "bonds_to_break": ["Co65–C76", "Co65–C77", "Co65–C78", "Co65–C79", "Co65–C80"], "pairs_that_the_search_drew_together": ["Co65–Ir52", "C76–Ir52"]}, "outcome": "One saddle was found on the path.", "values": [{"quantity": "barrier, for a later part of the step", "definition": "The energy of the saddle less that of the adsorbed complex. The path itself starts 0.56 eV above the latter, and no barrier between those two was calculated.", "eV": {"rev-vdW-DF2": 0.85, "RPBE": 1.46}, "zero_point_term_to_add_eV": {"r²SCAN+rVV10": -0.16}}, {"quantity": "saddle's energy from the gas, for a later part of the step", "definition": "The energy of the saddle less that of the reactants apart. It's negative where the saddle lies below the gas's level.", "eV": {"r²SCAN+rVV10": -1.19, "rev-vdW-DF2": -0.84, "RPBE": 1.04}, "agreement": "The slab's 2 methods with dispersion agree on the sign, and span 0.35 eV, or 29% of r²SCAN+rVV10's value. RPBE, without dispersion, has the opposite sign to r²SCAN+rVV10."}, {"quantity": "reverse barrier, for a part of the step", "definition": "The energy of the saddle less that of the path's end.", "eV": {"r²SCAN+rVV10": 2.89, "rev-vdW-DF2": 2.76, "RPBE": 2.42}, "agreement": "The slab's 2 methods with dispersion span 0.13 eV, or 4% of r²SCAN+rVV10's value.", "zero_point_term_to_add_eV": {"r²SCAN+rVV10": -0.12}}, {"quantity": "adsorption energy", "definition": "The energy of the adsorbed complex less that of the reactants apart. It's negative where the gas binds, before it reacts. Only places near the reacting sites were searched.", "eV": {"r²SCAN+rVV10": -1.77, "rev-vdW-DF2": -1.69, "RPBE": -0.43}, "agreement": "The slab's 2 methods with dispersion agree on the sign, and span 0.08 eV, or 5% of r²SCAN+rVV10's value. RPBE, without dispersion, has the same sign as r²SCAN+rVV10."}, {"quantity": "reaction energy", "definition": "The energy of the path's end less that of the reactants apart. It's negative where the step releases energy. The product is the minimum in which this path ends, and may not be the lowest.", "eV": {"r²SCAN+rVV10": -4.08, "rev-vdW-DF2": -3.61, "RPBE": -1.38}, "agreement": "The slab's 2 methods with dispersion agree on the sign, and span 0.47 eV, or 12% of r²SCAN+rVV10's value. RPBE, without dispersion, has the same sign as r²SCAN+rVV10."}, {"quantity": "reaction energy to the lowest product found", "definition": "The same equation's energy, to the lowest product of a separate search over sites and conformers, which a learned potential proposed and DFT relaxed. No path to that product was calculated. This case's series take this value. Its route or site, before it relaxed: with the molecule's Co brought to an Ir atom bonded to nine Ir, and its C to an Ir atom bonded to nine Ir. In it Co65 is bonded to C66, C70, C67, C69, C68, Ir64, Ir49 and Ir52; C76 is bonded to H81, C80, C77 and Ir51; C77 is bonded to H82, C78, C76 and Ir55; C78 is bonded to H83, C77, C79 and Ir55; C79 is bonded to H84, C78, C80 and Ir50; C80 is bonded to H85, C76, C79 and Ir51.", "eV": {"r²SCAN+rVV10": -4.16, "rev-vdW-DF2": -3.74, "RPBE": -1.51}, "agreement": "The slab's 2 methods with dispersion agree on the sign, and span 0.42 eV, or 10% of r²SCAN+rVV10's value. RPBE, without dispersion, has the same sign as r²SCAN+rVV10."}], "notes": ["No rate is given, since the barrier or the vibrations that were calculated don't support one.", "In rev-vdW-DF2 the atoms' moments differ much from r²SCAN+rVV10's in the path's end."], "states": {"about": "All of these are r²SCAN+rVV10's, unless a key names another method. An atom's number is its place in the cell, and a bonded neighbour is any atom within about 1.3 times the sum of the covalent radii, which at a saddle can be a mere contact. Energies count from the surface before the step, with any arriving gas far away. An imaginary wavenumber is from DFT's curvature along a direction that the optimiser's model gave, so its size is a lower limit. Stiff vibrations are the harmonic ones above 1300 cm⁻¹, of the atoms around the reacting bonds alone. Atoms' moments are Hirshfeld's. Where a molecule has no bound empty level, its LUMO is a state of its box. A d band's centre is taken from 10 eV below the Fermi level to 5 eV above. The dipole is the whole cell's, and is positive where its positive end is on top.", "in_order": [{"state": "the surface before the step", "is": "a minimum", "bonded_neighbours_Å": {"Ir52": "9 Ir at 2.68 to 2.71"}, "bader_charges_e": {"Ir52": -0.07}, "work_function_eV": 5.63, "d_band_centres_from_the_fermi_level_eV": {"Ir52": -2.39}, "dipole_e_Å": 0.01}, {"state": "the arriving gas", "is": "a molecule of CoC₁₀H₁₀", "lengths_Å": {"Co65–C76": 2.09, "Co65–C77": 2.07, "Co65–C78": 2.12, "Co65–C79": 2.06, "Co65–C80": 2.11}, "bonded_neighbours_Å": {"Co65": "10 C at 2.06 to 2.12", "C76": "H81 1.08, C80 1.41, C77 1.44, Co65 2.09", "C77": "H82 1.08, C78 1.41, C76 1.44, Co65 2.07", "C78": "H83 1.08, C77 1.41, C79 1.43, Co65 2.12", "C79": "H84 1.08, C78 1.43, C80 1.43, Co65 2.06", "C80": "H85 1.08, C76 1.41, C79 1.43, Co65 2.11"}, "bader_charges_e": {"Co65": 0.78, "C76": -0.12, "C77": -0.13, "C78": -0.1, "C79": -0.14, "C80": -0.1}, "moments_muB": {"molecule": 1.0, "Co65": 0.81}, "homo_lumo_gap_eV": {"r²SCAN+rVV10": 0.87}}, {"state": "the adsorbed complex", "is": "a minimum off the path, the lowest that was found with the gas whole, which may lie at another site", "energy_eV": -1.77, "lengths_Å": {"Co65–C76": 2.06, "Co65–C77": 2.04, "Co65–C78": 2.05, "Co65–C79": 2.05, "Co65–C80": 2.04, "C76–Ir51": 2.99, "C78–Ir63": 3.08}, "bonded_neighbours_Å": {"Ir51": "9 Ir at 2.68 to 2.73", "Ir63": "9 Ir at 2.68 to 2.73", "Co65": "10 C at 2.04 to 2.06", "C76": "H81 1.08, C77 1.43, C80 1.43, Co65 2.06", "C77": "H82 1.08, C78 1.43, C76 1.43, Co65 2.04", "C78": "H83 1.08, C77 1.43, C79 1.43, Co65 2.05", "C79": "H84 1.08, C80 1.43, C78 1.43, Co65 2.05", "C80": "H85 1.08, C79 1.43, C76 1.43, Co65 2.04"}, "bader_charges_e": {"Ir51": -0.08, "Ir63": -0.09, "Co65": 0.77, "C76": -0.1, "C77": -0.09, "C78": -0.1, "C79": -0.1, "C80": -0.09, "sum over the atoms from the gas": 0.55}, "work_function_eV": 3.01, "dipole_e_Å": 1.48}, {"state": "the path's start", "is": "a minimum", "energy_eV": -1.22, "lengths_Å": {"Co65–C76": 2.1, "Co65–C77": 1.95, "Co65–C78": 3.16, "Co65–C79": 3.69, "Co65–C80": 3.22, "Co65–Ir52": 3.79, "C76–Ir52": 2.07}, "other_bonds_since_the_reactants": "Ir51–C78, Ir51–C79, Ir63–C80 and Co65–H81 formed"}, {"state": "the saddle", "is": "a saddle", "energy_eV": -1.19, "lengths_Å": {"Co65–C76": 2.1, "Co65–C77": 1.95, "Co65–C78": 3.22, "Co65–C79": 3.8, "Co65–C80": 3.33, "Co65–Ir52": 3.67, "C76–Ir52": 2.07}, "imaginary_wavenumber_per_cm": 92, "stiff_vibrations_per_cm": [1318, 1370, 1441, 2305, 2434, 3083, 3158, 3177], "bonded_neighbours_Å": {"Ir52": "C76 2.07, 9 Ir at 2.65 to 2.89", "Co65": "H81 1.73, C77 1.95, C69 2.02, C70 2.06, C68 2.07, C66 2.07, C67 2.09, C76 2.10", "C76": "H81 1.16, C77 1.49, C80 1.53, Ir52 2.07, Co65 2.10", "C77": "H82 1.16, C78 1.46, C76 1.49, Co65 1.95", "C78": "H83 1.08, C79 1.43, C77 1.46, Ir51 2.20", "C79": "H84 1.08, C78 1.43, C80 1.48, Ir51 2.23", "C80": "H85 1.09, C79 1.48, C76 1.53, Ir63 2.16"}, "bader_charges_e": {"Ir52": 0.08, "Co65": 0.74, "C76": -0.21, "C77": -0.24, "C78": -0.07, "C79": -0.08, "C80": -0.07, "sum over the atoms from the gas": -0.01}, "moments_muB": {"cell": 1.11, "Ir52": 0.0, "Co65": 0.98, "C76": 0.01, "C77": -0.01, "C78": 0.01, "C79": 0.0, "C80": 0.01}, "work_function_eV": 4.14, "dipole_e_Å": 0.84, "other_bonds_since_the_reactants": "Ir51–C78, Ir51–C79, Ir56–H82, Ir63–C80 and Co65–H81 formed"}, {"state": "the path's end", "is": "a minimum", "energy_eV": -4.08, "lengths_Å": {"Co65–C76": 3.97, "Co65–C77": 3.71, "Co65–C78": 5.13, "Co65–C79": 5.99, "Co65–C80": 5.46, "Co65–Ir52": 3.69, "C76–Ir52": 2.2}, "stiff_vibrations_per_cm": [1317, 1355, 1388, 3102, 3158, 3164, 3175, 3203], "bonded_neighbours_Å": {"Ir52": "C77 2.19, C76 2.20, 9 Ir at 2.73 to 2.82", "Co65": "C68 2.10, C69 2.11, C67 2.12, C70 2.12, C66 2.12, Ir54 2.41, Ir49 2.49, Ir53 2.50", "C76": "H81 1.08, C77 1.43, C80 1.49, Ir52 2.20", "C77": "H82 1.08, C76 1.43, C78 1.48, Ir52 2.19", "C78": "H83 1.08, C79 1.43, C77 1.48, Ir51 2.17", "C79": "H84 1.08, C78 1.43, C80 1.49, Ir51 2.21", "C80": "H85 1.09, C76 1.49, C79 1.49, Ir63 2.11"}, "bader_charges_e": {"Ir52": 0.07, "Co65": 0.62, "C76": -0.09, "C77": -0.09, "C78": -0.09, "C79": -0.09, "C80": -0.08, "sum over the atoms from the gas": 0.19}, "moments_muB": {"cell": 1.51, "Ir52": 0.0, "Co65": 1.22, "C76": 0.0, "C77": 0.0, "C78": 0.0, "C79": 0.0, "C80": 0.0}, "work_function_eV": 4.13, "dipole_e_Å": 0.85, "other_bonds_since_the_reactants": "Ir49–Co65, Ir51–C78, Ir51–C79, Ir52–C77, Ir53–Co65, Ir54–Co65 and Ir63–C80 formed"}]}, "structures": {"about": "Positions in Å of the reacting groups and the atoms that hold them, with the vacuum along +z. The slab is periodic in its plane, so two bonded atoms may be printed a cell apart. The minima and saddles are r²SCAN+rVV10's.", "the path's start": "Ir49 -0.01 6.28 12.56; Ir51 2.77 1.48 12.73; Ir52 1.32 3.97 12.58; Ir53 2.72 6.30 12.56; Ir54 1.36 8.61 12.57; Ir56 4.06 3.93 12.61; Ir63 0.00 1.61 12.70; Co65 2.09 4.57 16.24; C66 1.24 5.93 17.55; C67 1.85 6.65 16.47; C68 3.22 6.32 16.44; C69 3.47 5.37 17.50; C70 2.24 5.17 18.21; H71 0.19 5.97 17.83; H72 1.34 7.28 15.76; H73 3.93 6.66 15.71; H74 4.42 4.92 17.73; H75 2.10 4.52 19.05; C76 1.37 3.49 14.59; C77 2.83 3.35 14.91; C78 3.12 1.91 14.86; C79 1.90 1.19 14.77; C80 0.74 2.10 14.66; H81 0.78 4.32 15.14; H82 3.64 4.08 14.56; H83 4.06 1.49 15.21; H84 1.79 0.16 15.08; H85 -0.09 1.96 15.36", "the saddle": "Ir49 -0.01 6.28 12.56; Ir51 2.78 1.47 12.74; Ir52 1.32 3.97 12.57; Ir53 2.72 6.30 12.57; Ir54 1.36 8.61 12.57; Ir56 4.06 3.93 12.61; Ir63 0.00 1.61 12.71; Co65 2.18 4.78 16.04; C66 1.31 6.03 17.44; C67 1.94 6.82 16.43; C68 3.31 6.48 16.39; C69 3.54 5.46 17.38; C70 2.30 5.21 18.05; H71 0.26 6.05 17.69; H72 1.44 7.51 15.76; H73 4.04 6.87 15.69; H74 4.48 4.98 17.58; H75 2.15 4.50 18.85; C76 1.37 3.50 14.58; C77 2.83 3.36 14.87; C78 3.13 1.94 14.86; C79 1.91 1.21 14.78; C80 0.74 2.12 14.67; H81 0.78 4.32 15.14; H82 3.65 4.11 14.52; H83 4.07 1.53 15.21; H84 1.81 0.18 15.11; H85 -0.08 1.98 15.37", "the path's end": "Ir49 -0.02 6.27 12.62; Ir51 2.73 1.53 12.75; Ir52 1.35 3.91 12.77; Ir53 2.73 6.27 12.61; Ir54 1.36 8.65 12.58; Ir56 4.10 3.94 12.54; Ir63 -0.03 1.54 12.63; Co65 1.36 7.17 14.49; C66 0.17 7.48 16.22; C67 0.93 8.65 15.94; C68 2.30 8.30 15.99; C69 2.40 6.92 16.31; C70 1.08 6.41 16.45; H71 -0.91 7.40 16.22; H72 0.53 9.62 15.69; H73 3.13 8.96 15.77; H74 3.32 6.36 16.41; H75 0.81 5.40 16.68; C76 0.68 3.27 14.75; C77 2.08 3.55 14.80; C78 2.81 2.26 14.79; C79 1.84 1.21 14.74; C80 0.47 1.79 14.67; H81 -0.09 3.93 15.13; H82 2.52 4.45 15.21; H83 3.80 2.16 15.22; H84 2.01 0.21 15.12; H85 -0.30 1.36 15.30"}, "notes_on_the_results": {"doubts": ["The path's start lies 0.56 eV above the adsorbed complex. No path up to it was converged, so a higher saddle may lie there. Or a much easier way may start from that complex.", "At the path's start Co65–C78, Co65–C79 and Co65–C80 parted already. No saddle was located for that, and one may lie higher.", "At the saddle none of the step's own bonds is clearly forming or breaking: each is either well beyond a bond's length or little changed by the unstable mode, in which Co65 moves most. So it's either a very loose saddle or that of another motion on the way, such as a group's turning. Values that rest on it are this path's, and a better path may lie lower."]}, "run_times": ["search for the step's paths with the learned potential PET-MAD and D3(BJ), 2 runs (85 atoms): 9,722 to 18,048 s each on 16 vCPUs (AMD EPYC, Intel Xeon).", "first guesses at the step's saddles with the learned potential PET-MAD and D3(BJ), 2 runs (85 atoms): 309 to 502 s each on 16 vCPUs (AMD EPYC, Intel Xeon).", "searches for saddles and their ends with a learned potential, and not DFT, 5 runs (85 atoms): 6 to 515 s each on one shared H100.", "turning groups about their bonds, with no energies: 3 s on 4 vCPUs (AMD EPYC).", "relaxations with a learned potential, and not DFT, 3 runs (85 atoms): 12 to 49 s each on one shared H100.", "checks of the proposed structures with the learned potential PET-MAD and D3(BJ), 3 runs (85 atoms): 17 to 183 s each on 8 vCPUs (AMD EPYC, Intel Xeon).", "r²SCAN+rVV10 relaxation in our DFT code, with the learned potential PET-MAD choosing the steps (64 atoms): 95 s on 16 vCPUs (AMD EPYC).", "r²SCAN+rVV10 single point in our DFT code, with a search for lower electronic states (64 atoms): 545 s on 16 vCPUs (AMD EPYC).", "r²SCAN+rVV10 relaxation of a molecule in our DFT code, with the learned potential PET-MAD choosing the steps (21 atoms): 112 s on 16 vCPUs (Intel Xeon).", "r²SCAN+rVV10 single point of a molecule in our DFT code, with a search for lower electronic states (21 atoms): 41 s on 16 vCPUs (AMD EPYC).", "r²SCAN+rVV10 search for saddles and their ends in our DFT code, with the learned potential PET-MAD choosing the steps, 2 runs (85 atoms): 8,168 to 54,016 s each on 32 vCPUs (AMD EPYC).", "r²SCAN+rVV10 relaxation in our DFT code, with the learned potential PET-MAD choosing the steps, 11 runs (85 atoms): 294 to 3,660 s each on 32 vCPUs (AMD EPYC, Intel Xeon).", "r²SCAN+rVV10 single point in our DFT code, with a search for lower electronic states, 14 runs (85 atoms): 286 to 1,507 s each on 32 vCPUs (AMD EPYC, AMD EPYC 9755, Intel Xeon).", "search for the lowest product with the learned potential PET-MAD and D3(BJ) (85 atoms): 910 s on 16 vCPUs (AMD EPYC).", "rev-vdW-DF2 single point of a molecule in our DFT code, with a search for lower electronic states (21 atoms): 45 s on 16 vCPUs (Intel Xeon 6975P-C).", "RPBE single point of a molecule in our DFT code, with a search for lower electronic states (21 atoms): 36 s on 16 vCPUs (Intel Xeon Platinum 8375C).", "rev-vdW-DF2 single point in our DFT code, with a search for lower electronic states (64 atoms): 251 s on 16 vCPUs (AMD EPYC).", "RPBE single point in our DFT code, with a search for lower electronic states (64 atoms): 260 s on 16 vCPUs (AMD EPYC).", "rev-vdW-DF2 single point in our DFT code, with a search for lower electronic states, 3 runs (85 atoms): 210 to 577 s each on 32 vCPUs (AMD EPYC, Intel Xeon).", "RPBE single point in our DFT code, with a search for lower electronic states, 3 runs (85 atoms): 228 to 756 s each on 32 vCPUs (Intel Xeon).", "r²SCAN+rVV10 force constants by finite differences in our DFT code, 4 runs (85 atoms): 2,535 to 3,636 s each on 32 vCPUs (AMD EPYC, Intel Xeon).", "r²SCAN+rVV10 force constants by finite differences in our DFT code, 4 runs (21 to 85 atoms): 198 to 3,983 s each on 16 vCPUs (AMD EPYC, Intel Xeon 6975P-C).", "rev-vdW-DF2 single points on 3 structures in our DFT code, with a search for lower electronic states (85 atoms): 509 s on 32 vCPUs (AMD EPYC).", "RPBE single points on 3 structures in our DFT code, with a search for lower electronic states (85 atoms): 606 s on 32 vCPUs (AMD EPYC)."]}